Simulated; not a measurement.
{"series": "on hydroxylated monoclinic HfO₂(-111), with 2.3 terminal OH and 2.3 bridging OH per nm²: Hf(C₅H₅)₂L₂ binds at O–H and loses L as HL", "what_changes": "the ligand L", "about": "These values are gathered from the members' own records, and the series may have further members that aren't given here. A pair of members is compared in the methods that have both. The methods disagree on it if two put it in opposite orders, each by more than any stated margin, and it's otherwise too close to tell if one is within that margin. Signs are counted likewise. A percentage is null where the mean size is within the margin. Agreement between methods doesn't show that they're right.", "quantities": [{"quantity": "the largest rise on the whole way from the reactants to the products, any desorption included, in eV", "methods_and_checks": ["Plane-wave PAW DFT on slabs in the DFT code, with no zero-point terms. A learned potential proposed the structures, r²SCAN+rVV10 converged them, and any other method is a single point on those. This sort of step missed our check against measurements. Against 4 measured apparent activation energies, of silanes with silica's OH and of water with Al–CH₃, with zero-point terms added, r²SCAN+rVV10 was off by 0.27 eV on average (31% of their mean size), and too low in 2. On the same structures the error was 0.26 eV (30%) in HSE06-D3(BJ), 0.28 eV (33%) in rev-vdW-DF2, 0.48 eV (56%) in RPBE. Of 5 differences over 0.3 eV between those cases, r²SCAN+rVV10 had the right sign in 3, and was off by 0.45 eV (55%) on average. One reference was measured in supercritical CO₂, and one is our slope through two measured rates. No barrier of a metal precursor, or on a nitride, was checked. As a rough test of energies, one molecule's ligand exchanges in r²SCAN+rVV10 released this share of a whole cycle's measured heat, which includes the film's condensation: 72% for Al₂O₃. RPBE has no dispersion term, so can put a state that dispersion binds, as it does a large adsorbed molecule, far too high. The methods' agreement is therefore also counted without it."], "members": [{"member": "Cl", "note": "No saddle was found. Its own record lists a doubt. Its path starts with one bond already parted, for which no saddle was located.", "r²SCAN+rVV10": 1.7, "HSE06-D3(BJ)": 1.77, "rev-vdW-DF2": 1.49, "RPBE": 0.78, "ωB97M-V": 1.76}, {"member": "Me", "r²SCAN+rVV10": 0.42, "HSE06-D3(BJ)": 0.4, "rev-vdW-DF2": 0.36, "RPBE": 1.12, "ωB97M-V": 0.53}], "agreement": {"margin": 0.03, "all methods but RPBE": {"on_each_member's_sign": {"agree": 2, "disagree": 0}, "on_each_pair's_order": {"agree": 1, "disagree": 0}}, "all methods": {"on_each_member's_sign": {"agree": 2, "disagree": 0}, "on_each_pair's_order": {"agree": 0, "disagree": 1}}, "HSE06-D3(BJ) against r²SCAN+rVV10": {"on_each_member's_sign": {"agree": 2, "disagree": 0}, "on_each_pair's_order": {"agree": 1, "disagree": 0}, "mean_difference": 0.025, "mean_absolute_difference_as_percent_of_the_mean_size": 4.2, "mean_absolute_difference_in_changes_between_members_as_percent_of_their_mean_size": 7.0}, "rev-vdW-DF2 against r²SCAN+rVV10": {"on_each_member's_sign": {"agree": 2, "disagree": 0}, "on_each_pair's_order": {"agree": 1, "disagree": 0}, "mean_difference": -0.135, "mean_absolute_difference_as_percent_of_the_mean_size": 12.7, "mean_absolute_difference_in_changes_between_members_as_percent_of_their_mean_size": 11.7}, "ωB97M-V against r²SCAN+rVV10": {"on_each_member's_sign": {"agree": 2, "disagree": 0}, "on_each_pair's_order": {"agree": 1, "disagree": 0}, "mean_difference": 0.085, "mean_absolute_difference_as_percent_of_the_mean_size": 8.0, "mean_absolute_difference_in_changes_between_members_as_percent_of_their_mean_size": 3.9}, "RPBE against r²SCAN+rVV10": {"on_each_member's_sign": {"agree": 2, "disagree": 0}, "on_each_pair's_order": {"agree": 0, "disagree": 1}, "mean_difference": -0.11, "mean_absolute_difference_as_percent_of_the_mean_size": 76.4, "mean_absolute_difference_in_changes_between_members_as_percent_of_their_mean_size": 126.6}}}, {"quantity": "the reaction energy, in eV", "methods_and_checks": ["Plane-wave PAW DFT on slabs in the DFT code, with no zero-point terms. A learned potential proposed the structures, r²SCAN+rVV10 converged them, and any other method is a single point on those. This sort of step missed our check against measurements. Against 4 measured apparent activation energies, of silanes with silica's OH and of water with Al–CH₃, with zero-point terms added, r²SCAN+rVV10 was off by 0.27 eV on average (31% of their mean size), and too low in 2. On the same structures the error was 0.26 eV (30%) in HSE06-D3(BJ), 0.28 eV (33%) in rev-vdW-DF2, 0.48 eV (56%) in RPBE. Of 5 differences over 0.3 eV between those cases, r²SCAN+rVV10 had the right sign in 3, and was off by 0.45 eV (55%) on average. One reference was measured in supercritical CO₂, and one is our slope through two measured rates. No barrier of a metal precursor, or on a nitride, was checked. As a rough test of energies, one molecule's ligand exchanges in r²SCAN+rVV10 released this share of a whole cycle's measured heat, which includes the film's condensation: 72% for Al₂O₃. RPBE has no dispersion term, so can put a state that dispersion binds, as it does a large adsorbed molecule, far too high. The methods' agreement is therefore also counted without it."], "members": [{"member": "Cl", "note": "Its own record lists a doubt.", "r²SCAN+rVV10": -0.72, "HSE06-D3(BJ)": -1.01, "rev-vdW-DF2": -0.56, "RPBE": 0.55, "ωB97M-V": -0.8}, {"member": "Me", "r²SCAN+rVV10": -2.72, "HSE06-D3(BJ)": -2.9, "rev-vdW-DF2": -2.47, "RPBE": -1.31, "ωB97M-V": -2.74}], "agreement": {"margin": 0.03, "all methods but RPBE": {"on_each_member's_sign": {"agree": 2, "disagree": 0}, "on_each_pair's_order": {"agree": 1, "disagree": 0}}, "all methods": {"on_each_member's_sign": {"agree": 1, "disagree": 1}, "on_each_pair's_order": {"agree": 1, "disagree": 0}}, "HSE06-D3(BJ) against r²SCAN+rVV10": {"on_each_member's_sign": {"agree": 2, "disagree": 0}, "on_each_pair's_order": {"agree": 1, "disagree": 0}, "mean_difference": -0.235, "mean_absolute_difference_as_percent_of_the_mean_size": 13.7, "mean_absolute_difference_in_changes_between_members_as_percent_of_their_mean_size": 5.5}, "rev-vdW-DF2 against r²SCAN+rVV10": {"on_each_member's_sign": {"agree": 2, "disagree": 0}, "on_each_pair's_order": {"agree": 1, "disagree": 0}, "mean_difference": 0.205, "mean_absolute_difference_as_percent_of_the_mean_size": 11.9, "mean_absolute_difference_in_changes_between_members_as_percent_of_their_mean_size": 4.5}, "ωB97M-V against r²SCAN+rVV10": {"on_each_member's_sign": {"agree": 2, "disagree": 0}, "on_each_pair's_order": {"agree": 1, "disagree": 0}, "mean_difference": -0.05, "mean_absolute_difference_as_percent_of_the_mean_size": 2.9, "mean_absolute_difference_in_changes_between_members_as_percent_of_their_mean_size": 3.0}, "RPBE against r²SCAN+rVV10": {"on_each_member's_sign": {"agree": 1, "disagree": 1}, "on_each_pair's_order": {"agree": 1, "disagree": 0}, "mean_difference": 1.34, "mean_absolute_difference_as_percent_of_the_mean_size": 77.9, "mean_absolute_difference_in_changes_between_members_as_percent_of_their_mean_size": 7.0}}}]}